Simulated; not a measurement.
{"formula": "AgCrSe2", "space_group": "R-3m", "property": "Bader charges", "method": {"name": "r²SCAN, with Bader's analysis of the density", "program": "our DFT code", "known_error": "In our tests on over 100 crystals, our DFT code's and VASP's mean charges of an element differed by 0.01 e in the median, and by about 0.3 e at most, in perchlorates, where our DFT code's match a calculation with all the electrons."}, "notes": ["A Bader charge is not an oxidation state: in a salt it's usually smaller, and in an alloy it also counts how the atoms share the space.", "Our own script averages the atoms' charges, and gives any maximum of the density on a bond between two like atoms of a non-metal or metalloid to those atoms.", "The remaining notes are on the crystal's structure and ground state.", "The crystal lies 11 meV per atom above another structure of this formula, a measured one (COD 9012117) in space group R3m.", "r²SCAN can choose the wrong magnetic order, or give one to a crystal that really has none."], "caution": "The crystal's structure or ground state is in some doubt; see the notes after the results.", "values": {"mean_charges_e": {"Ag": 0.27, "Cr": 1.28, "Se": -0.78}, "mean_basin_volumes_Å3": {"Ag": 27.4, "Cr": 10.6, "Se": 26.6}}, "structure": {"cell": {"a": 3.714, "c": 22.907}, "sites": [["Ag", "3a", 0, 0, 0], ["Cr", "3b", 0, 0, 0.5], ["Se", "6c", 0, 0, 0.1081]], "relaxed_in": "r²SCAN", "starting_structure": "a calculated one from the Alexandria database"}, "ground_state": {"method": "r²SCAN", "program": "our DFT code", "energy_above_hull_meV_per_atom": 11, "magnetic_order": "antiferromagnetic"}, "notes_on_the_results": {"notes": ["The remaining notes are on the crystal's structure and ground state.", "Without a U, the gap in r²SCAN of a compound with moments on an open d shell can be several times too narrow."]}, "run_times": {"this_property": ["Our DFT code, r²SCAN single point with Bader charges (8 atoms, 200 k-points, spin-polarised): 21 s on 4 vCPUs (AMD EPYC)."]}}